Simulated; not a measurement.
{"formula": "Ca7In2Ga", "space_group": "C2/c", "property": "electric field gradients and quadrupole couplings", "method": {"name": "r²SCAN", "program": "dft", "known_error": "These runs use the DFT code's usual PAW data, as the ground state did."}, "notes": ["The gradients are for atoms at rest. Vzz is the tensor's principal value of largest size. A coupling is the size of eQVzz/h, for the isotope's tabulated quadrupole moment Q (Stone, IAEA, INDC(NDS)-0833, 2021). A site's number counts its element's sites in the structure's order.", "Spin–orbit coupling is left out, which can move the gradients at and beside In. In our tests it moved some heavy elements' by next to nothing, and Bi's in Bi₂Se₃ by over half.", "The gradients are those of the magnetic state, whose order, uneven filling of the orbitals or slight distortion can give a site a gradient or an asymmetry that the structure's symmetry forbids. Where it makes a site's atoms differ, the largest is given. An NQR line leaves out the hyperfine field of that order, which would split it."], "caution": "Some of these results are doubtful; see the notes after them.", "values": {"sites": {"Ca1": {"Vzz_1e21_V_per_m2": 3.44, "asymmetry": 0.93, "isotope": "43Ca", "quadrupole_coupling_size_MHz": 3.4, "highest_NQR_line_MHz": 0.66}, "Ca2": {"Vzz_1e21_V_per_m2": 2.1, "asymmetry": 0.71, "isotope": "43Ca", "quadrupole_coupling_size_MHz": 2.07, "highest_NQR_line_MHz": 0.42}, "Ca3": {"Vzz_1e21_V_per_m2": 1.74, "asymmetry": 0.69, "isotope": "43Ca", "quadrupole_coupling_size_MHz": 1.72, "highest_NQR_line_MHz": 0.35}, "Ca4": {"Vzz_1e21_V_per_m2": -1.56, "asymmetry": 0.98, "isotope": "43Ca", "quadrupole_coupling_size_MHz": 1.54, "highest_NQR_line_MHz": 0.295}, "In": {"Vzz_1e21_V_per_m2": 3.98, "asymmetry": 0.78, "isotope": "115In", "quadrupole_coupling_size_MHz": 74.2, "highest_NQR_line_MHz": 11.7}, "Ga": {"Vzz_1e21_V_per_m2": -3.54, "asymmetry": 0.03, "Vzz_axis": "at 17° to its shortest bond (to Ca)", "isotope": "69Ga", "quadrupole_coupling_size_MHz": 14.7, "highest_NQR_line_MHz": 7.33}}}, "structure": {"cell": {"a": 17.333, "b": 8.342, "c": 10.685, "beta": 120.76}, "sites": [["Ca", "4e", 0, 0.1082, 0.25], ["Ca", "8f", 0.0944, 0.3241, 0.5954], ["Ca", "8f", 0.1391, 0.2348, 0.9969], ["Ca", "8f", 0.1978, 0.3881, 0.3615], ["In", "8f", 0.1935, -0.0007, 0.7973], ["Ga", "4e", 0, 0.4944, 0.25]], "relaxed_in": "r²SCAN", "starting_structure": "a calculated one from the Alexandria database"}, "ground_state": {"method": "r²SCAN", "program": "dft", "energy_above_hull_meV_per_atom": 68, "magnetic_order": "ferromagnetic"}, "notes_on_the_results": {"notes": ["By Löwdin's projections in the DFT code, Ga's p orbital along the axis of Vzz holds 1.05 electrons, and the two across it 1.01 each on average. These counts move charge from anions to cations, so they compare only between sites with like neighbours, and to about 0.03 electron. In our tests an imbalance of under 0.2 electron followed the gradient poorly.", "At Ca1, Ca2, Ca3, Ca4 and In, a coarser mesh of k-points may change the gradient by up to a quarter, or by 0.04 × 10²¹ V/m² where it is small.", "Where the asymmetry is near 1, Vzz's sign and axis say little.", "The remaining notes are on the crystal's structure and ground state.", "DFT often gives a metal weak moments that the real one lacks, so this one's may not be real."]}, "run_times": {"this_property": ["r²SCAN single point with electric field gradients (20 atoms, 300 k-points, spin-polarised): 10 min on 16 vCPUs (Intel Xeon).", "r²SCAN single point with electric field gradients on a coarser k-mesh as a check (20 atoms, 144 k-points, spin-polarised): 3.6 min on 16 vCPUs (Intel Xeon).", "r²SCAN single point, 2 runs (20 atoms, 144 k-points, spin-polarised): 2.7 to 3.2 min each on 16 vCPUs (Intel Xeon).", "Together these used 5.3 vCPU-hours."]}}